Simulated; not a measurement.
{"property": "binding of a point defect to a dislocation", "host": "SiC", "host_structure": "4H", "dislocation": "basal 90° Shockley partial", "burgers_vector": "1/3⟨1-100⟩, 1.78 Å long", "line": "⟨11-20⟩", "glide_plane": "(0001)", "core": "Si core", "form": "glide set, with the single-period reconstruction, which in r²SCAN lies 0.08 eV/Å above the lowest form found", "defect": "N in place of C", "series": ["Substitutes for C, and its vacancy, at the basal 90° Shockley partial (Si core; single period) in 4H-SiC, by defect", "N in place of C at the dislocations of 4H-SiC, by dislocation"], "definition": "The defect's energy in the perfect crystal less that at its best place found at the core, each over the same cell without it, so that a positive value means attraction. The defect is defined by the atoms added and removed, and may take any shape. The main value has the Fermi level at the middle of each method's own gap, and on each side the charge that HSE06 makes stable there, among those found. The cores' own bands keep their filling.", "cell": "A periodic cell of 896 atoms, 12.3 Å long along the line, has two straight dislocations of opposite sign, joined by a ribbon of single Shockley stacking fault. Each lies 19 Å from the nearest other, and the cell was strained to cancel its mean stress, except along the line. The two cores are chemically unlike. One dislocation takes the defect.", "method": "Plane-wave PAW DFT in our DFT code, at 0 K, with no vibrations or spin–orbit coupling. Every run has a cutoff of 330 eV (the middle of its fade, and below the program's default for many elements) and Gaussian smearing of 0.01 eV. r²SCAN relaxed the structures, at its own lattice. The values in HSE06 and a dielectric-dependent r²SCAN hybrid (15.1% exact exchange, which is 1/ε∞ in r²SCAN) are single points on those. Each supercell's energy follows our DFT code's search for lower electronic states, magnetic ones included. The reference is a perfect supercell of 896 atoms with the same length along the line. Forces are under 0.02 eV/Å, at the k-point (¼, ¼, ¼). Charged cells have Kumagai and Oba's correction, with r²SCAN's static permittivity (a mean of 10.0), and the two cells are aligned by the potential at the atoms farthest from the cores. A charge counts only where our own test finds its carriers bound to the defect, and not spread through the cell or along a core. A carrier that only a hybrid's own relaxation would trap is missed.", "search": "At the core the learned potential PET-MAD made 56 relaxations, from unlike sites and from random leaps. At each charge of the main search another learned potential relaxed 35 starts. DFT relaxed 25 structures: the lowest of those and some sites picked for their strain or bonding, and at other charges its own lowest and some with a bond opened. The perfect crystal was searched likewise, with 12 in DFT.", "known_errors": "This kind of calculation missed its small check against measurements. In Si, r²SCAN binds neutral O 44% and neutral B 90% more strongly than measured, and neutral Au 53% more weakly, though measurements average over sites. A weaker check of sites, mostly against images of nitride alloys, passed with 9 of 10: in eight cases in GaN, AlN and diamond (four from one experiment) r²SCAN puts the solute on the observed side of the core, as its size alone would, and in GaN it picks the dislocation that gathers more Al, but not the one that gathers more Mg. Binding energies in other hosts, and the charge levels, are unchecked. In 15 repeats, a cell with 1.8 times the atoms changed r²SCAN's binding by 0.025 eV (3%) on average, and by up to 0.08 eV (20%) for a charged dopant in GaAs. In 5, a longer line changed it by 0.016 eV (1%) on average. In 29 random cases, two searches from different seeds, one twice as wide and neither with exchanges of atoms, gave main values within 0.05 eV in 25. For a vacancy and an interstitial in SiC they differed by 0.6 and 0.7 eV (19 and 66%). In 6 cases the energy at some charge differed by over 0.1 eV, so the other charges and the levels are less sure. On 67 bindings in 14 semiconductors, r²SCAN in VASP differed by 0.024 eV (2%) on average, and at most by 0.18 eV (43%), for Cu in InP. That leaves out five in which VASP ended in another spin state, and those in which it gave no value. In 58 tests of r²SCAN, PBEsol and RPBE on small cells, these settings gave forces within 0.5% of those at 600 eV with the default cores.", "doubts": ["Some of these results are doubtful; see the notes after them."], "charge": {"at_the_core": 1, "in_the_perfect_crystal": 1}, "binding_energy_eV": {"r²SCAN": 0.26, "HSE06": 0.25, "dielectric-dependent r²SCAN hybrid": 0.27}, "by_charge": {"+2": {"r²SCAN at the core": "4 Si at 1.85–1.91 Å, 1.0 μB, but not stable while the clean core is neutral, so the core itself may hold these carriers", "r²SCAN in the perfect crystal": "not calculated"}, "+1": {"r²SCAN at the core": "4 Si at 1.85–1.91 Å, 0.0 μB", "r²SCAN in the perfect crystal": "4 Si at 1.91–1.92 Å, 0.0 μB", "binding_eV": {"r²SCAN": 0.26, "HSE06": 0.25}}, "0": {"r²SCAN at the core": "4 Si at 1.84–1.98 Å, 1.0 μB", "r²SCAN in the perfect crystal": "leaves electrons in a band"}, "−1": {"r²SCAN at the core": "4 Si at 1.84–1.97 Å, 0.0 μB, but not stable while the clean core is neutral, so the core itself may hold these carriers", "r²SCAN in the perfect crystal": "3 Si at 1.79–1.80 Å, 0.0 μB, and metastable, as freeing carriers to a band gains 0.61 eV"}, "−2": {"r²SCAN at the core": "3 Si at 1.70–1.80 Å, 1.0 μB, but not stable while the clean core is neutral, so the core itself may hold these carriers", "r²SCAN in the perfect crystal": "leaves electrons in a band"}, "−3": {"r²SCAN at the core": "leaves electrons in a band", "r²SCAN in the perfect crystal": "leaves electrons in a band"}}, "charge_levels": {"about": "Transitions between the charges that count, in eV above the perfect crystal's valence edge, so with no shallow, hydrogen-like ones. HSE06 has only the charges that r²SCAN makes stable, or nearly so, in or near its gap, at the core or in the crystal. The core's are given only within the window in which the clean core stays neutral, as judged by the clean array's bands and by opening a bond to trap two carriers.", "r²SCAN": {"crystal's_gap": 2.61, "in_the_perfect_crystal": "none found", "window": [0.51, 2.07], "at_the_core": {"+1/0": 1.62}, "binding_eV_with_the_Fermi_level_at_the_window's_ends": [0.26, 0.71]}, "HSE06": {"crystal's_gap": 3.14, "in_the_perfect_crystal": "none found", "window": [0.76, 2.61], "at_the_core": {"+1/0": 2.1}, "binding_eV_with_the_Fermi_level_at_the_window's_ends": [0.25, 0.76]}}, "structures_in_r²SCAN": {"about": "Of the main states. Atoms are given in Å from the guest, with z along the line, and at the core y normal to (0001). The crystal's nearest neighbours are 1.89 Å apart. A Löwdin charge depends on its basis, and suits only a comparison of the two places.", "clean_core": {"period_ang": 3.08, "in_6.16_ang_of_line": {"rings_of_3_4_5_or_7_atoms": {"5": 2, "7": 6}, "atoms_without_their_four_usual_neighbours": {"Si bonded to 3 C and 1 Si": 4}}, "shortest_and_longest_bonds_ang": {"Si–C": [1.84, 2.02], "Si–Si": [2.39, 2.39]}, "least_and_greatest_bond_angle_deg": [95, 134]}, "at_the_core": {"ang_from_the_core's_middle": 2.9, "side": "the extra half-plane's (compressed)", "clean_site's_Voronoi_volume_percent_over_the_crystal's": -4.1, "clean_site's_neighbours": {"Si": 4}, "electron's_potential_energy_at_the_clean_site_over_the_far_atoms'_eV": 0.21, "nearest_atoms": "4 Si at 1.85–1.91 Å", "ang_off_its_site": 0.02, "host_atoms_that_moved_over_0.3_bonds": 0, "Lowdin_charge_e": -0.87, "moment_added_to_the_cell_muB": 0.0, "charge_correction_eV": 0.07, "atoms": ["N 0.00 0.00 0.00", "Si 1.77 0.55 0.01", "Si -0.85 0.62 -1.52", "Si -0.20 -1.87 -0.22", "Si -0.86 0.62 1.59", "C -2.57 -0.01 -1.38", "C 0.61 -2.57 1.34", "C 2.55 -0.13 -1.53", "C -0.83 2.45 -1.48", "C 2.55 -0.13 1.53", "C 1.78 2.40 0.04", "C -0.83 2.45 1.57", "C 0.00 -0.02 -3.05", "C -2.57 -0.03 1.67", "C 0.00 -0.02 3.08", "C 0.59 -2.58 -1.72", "Si -2.40 -1.86 -1.13"]}, "in_the_perfect_crystal": {"nearest_atoms": "4 Si at 1.91–1.92 Å", "ang_off_its_site": 0.0, "host_atoms_that_moved_over_0.3_bonds": 0, "Lowdin_charge_e": -0.87, "moment_added_to_the_cell_muB": 0.0, "charge_correction_eV": 0.07, "atoms": ["N 0.00 0.00 0.00", "Si 1.80 0.63 0.00", "Si -0.90 0.63 1.56", "Si -0.90 0.63 -1.56", "Si 0.00 -1.92 0.00", "C -0.88 2.50 -1.53", "C 1.76 2.50 0.00", "C -0.88 2.50 1.53", "C 2.65 0.00 1.53", "C 2.65 0.00 -1.53", "C -2.65 0.00 -1.53", "C -2.65 0.00 1.53", "C 0.01 0.00 3.06", "C 0.01 0.00 -3.06", "C -0.88 -2.50 1.53", "C 1.77 -2.50 0.00", "C -0.88 -2.50 -1.53"]}}, "notes_on_the_results": {"doubts": ["With the guest replaced by C again, the dislocation relaxed up to 0.31 eV below the clean cell in r²SCAN. In every method such a fall is taken off the binding of each state whose core has changed in that way, which the main one's hasn't. A state that is only about halfway there is unsure by the whole fall, and a level includes any difference between its two charges' falls."]}, "run_times": ["r²SCAN relaxation of the host alone in the dipole's cell, with a search for lower electronic states, in our DFT code (896 atoms): 529 s on 32 vCPUs (AMD EPYC).", "a search of a defect's sites and shapes, with the learned potential PET-MAD, 2 runs (896 atoms): 253 to 299 s each on 16 vCPUs (AMD EPYC).", "r²SCAN relaxation of the defect in the dipole's cell, with a search for lower electronic states, in our DFT code, 25 runs (896 atoms): 32 to 305 s each on one H100.", "relaxations with a learned potential, and not DFT, 11 runs (896 atoms): 8 to 17 s each on one shared H100.", "r²SCAN relaxation of the host after the guest has left, in the dipole's cell, with a search for lower electronic states, in our DFT code, 4 runs (896 atoms): 31 to 35 s each on one H100.", "HSE06 single point of the defect in the dipole's cell, with a search for lower electronic states, in our DFT code, 5 runs (896 atoms): 62 to 67 s each on one H100.", "HSE06 single point of the host alone in the dipole's cell, with a search for lower electronic states, in our DFT code (896 atoms): 61 s on one H200.", "HSE06 single point of the host after the guest has left, in the dipole's cell, with a search for lower electronic states, in our DFT code (896 atoms): 62 s on one H100.", "r²SCAN relaxation of carriers that the clean core traps, in the dipole's cell, with a search for lower electronic states, in our DFT code, 2 runs (896 atoms): 951 to 1,239 s each on 32 vCPUs (AMD EPYC).", "HSE06 single point of carriers that the clean core traps, in the dipole's cell, with a search for lower electronic states, in our DFT code (896 atoms): 58 s on one H100.", "dielectric-dependent r²SCAN hybrid single point of the defect in the dipole's cell, with a search for lower electronic states, in our DFT code (896 atoms): 85 s on one H100.", "dielectric-dependent r²SCAN hybrid single point of the host alone in the dipole's cell, with a search for lower electronic states, in our DFT code (896 atoms): 83 s on one H100.", "r²SCAN relaxation of the host alone in the perfect supercell, with a search for lower electronic states, in our DFT code (896 atoms): 455 s on 32 vCPUs (AMD EPYC).", "r²SCAN relaxation of the defect in the perfect supercell, with a search for lower electronic states, in our DFT code, 8 runs (896 atoms): 507 to 2,079 s each on 32 vCPUs (AMD EPYC).", "r²SCAN relaxation of the defect in the perfect supercell, with a search for lower electronic states, in our DFT code, 4 runs (896 atoms): 33 to 72 s each on one H100.", "HSE06 single point of the defect in the perfect supercell, with a search for lower electronic states, in our DFT code, 2 runs (896 atoms): 62 to 63 s each on one H200.", "HSE06 single point of the host alone in the perfect supercell, with a search for lower electronic states, in our DFT code (896 atoms): 61 s on one H200.", "dielectric-dependent r²SCAN hybrid single point of the defect in the perfect supercell, with a search for lower electronic states, in our DFT code (896 atoms): 85 s on one H200.", "dielectric-dependent r²SCAN hybrid single point of the host alone in the perfect supercell, with a search for lower electronic states, in our DFT code (896 atoms): 88 s on one H100."]}